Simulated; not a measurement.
{"formula": "Fe3Cl8", "space_group": "C2/m", "property": "refractive index and optical absorption", "method": {"name": "r²SCAN+U+rVV10 by independent particles, moved to HSE06's gap, without excitons, local fields, phonons or spin–orbit coupling", "program": "dft", "known_error": "We have no test on magnets, and in our tests on 54 other crystals with direct gaps over 1.2 eV, it missed the refractive index measured below the gap by 3% on average."}, "notes": ["In a magnet one shift for all transitions is crude, and those within an ion's own shell, which colour many such crystals, are missing. Local fields would lower the index and the absorption most for light polarised perpendicular to its chains.", "The onsets share the error of HSE06's gap. In our tests on 44 magnetic insulators of 3d metals, HSE06 missed the measured gap, mostly an edge of absorption, by 0.7 eV on average, and was usually too wide.", "The remaining notes are on the crystal's structure and ground state.", "In our tests on five chlorides and bromides, the gap in r²SCAN with a U was up to 1.5 eV too narrow.", "r²SCAN+U+rVV10 can choose the wrong magnetic order, or give one to a crystal that really has none."], "caution": "Some of these results are doubtful; see the notes after them.", "values": {"refractive_index_at_long_wavelengths": 1.93, "electronic_permittivity": 3.71, "refractive_index_at_589_nm": 2.06, "refractive_index_at_589_nm_by_polarisation": {"along b": 1.9, "at 27° from c": 2.08, "at 24° from a": 2.2}, "birefringence_at_long_wavelengths": 0.183, "birefringence_at_589_nm": 0.299, "abbe_number": null, "onset_of_direct_absorption_at_1_per_μm_eV": 2.63, "onset_above_band_gap_eV": 0.02, "onset_of_direct_absorption_at_10_per_μm_eV": 2.65, "direct_absorption_at_589_nm_per_μm": 0, "efficiency_of_an_ideal_solar_cell_0.5_μm_thick_by_direct_absorption_percent": 8.0}, "structure": {"cell": {"a": 12.605, "b": 7.394, "c": 5.955, "beta": 86.91}, "sites": [["Fe", "2a", 0, 0, 0], ["Fe", "4i", 0.1728, 0, 0.3756], ["Cl", "4i", 0.1648, 0, 0.7522], ["Cl", "4i", 0.3378, 0, 0.2669], ["Cl", "8j", 0.0824, 0.2319, 0.2367]], "relaxed_in": "r²SCAN+U+rVV10 (U = 2.5 eV on Fe)", "starting_structure": "a calculated one from the Open Quantum Materials Database"}, "ground_state": {"method": "r²SCAN+U+rVV10", "program": "dft", "energy_above_hull_meV_per_atom": 53, "magnetic_order": "antiferromagnetic"}, "notes_on_the_results": {"notes": ["Every transition is moved up by 0.49 eV, which makes the least direct gap 2.63 eV, as in HSE06. The band gap in HSE06 is 2.61 eV, and without phonons nothing is absorbed between the two.", "The transition across r²SCAN+U+rVV10's least direct gap is forbidden or nearly so: its Kane energy 2|p|²/m is under 0.01 eV. No transition at that point up to 3.0 eV higher has a mean Kane energy of 1 eV. But absorption is strong just above that gap, so the transition across the least direct gap doesn't describe the edge.", "Some polarisation reaches 1 per μm at 2.63 eV, but from 2.93 to 3.08 eV none does, and only at 3.18 eV do they all. The first polarisation lies at 43° from a and the last along b, 90° apart. In between, the strongest absorption falls back to 0.06 per μm, at 2.98 eV.", "Up to 10 eV, the mean ε₂, smoothed by 0.1 eV, has peaks of 3.9 at 3.6 eV, 2.6 at 5.5 eV, 1.4 at 6.4 eV and 1.3 at 7.0 eV.", "The mean index rises by 0.2593 from 656 to 486 nm, for an Abbe number of 4.1, which doesn't count, since the crystal absorbs at or near those wavelengths.", "Sunlight (AM1.5G) offers 4.9 mA/cm² above the band gap of 2.61 eV, of which a film 500 nm thick on a mirror, with no reflection at its front, absorbs 3.8. With only the radiative loss of a perfect absorber with that gap, a film's efficiency would be 8.0%.", "A weaker band lies below the main absorption, and the onset at 1 per μm may be either's."]}, "run_times": {"this_property": ["HSE06 single point with band energies (22 atoms, 18 k-points, bands at 5 k-points, spin-polarised): 84 s on 16 vCPUs (Intel Xeon).", "r²SCAN+U+rVV10 single point with independent-particle optics (22 atoms, 75 k-points, 235 bands, k·p interpolation between the k-points, spin-polarised): 2.6 min on 16 vCPUs (Intel Xeon).", "r²SCAN+U+rVV10 single point with independent-particle optics (22 atoms, 75 k-points, 1 k-point for the optics, 69 empty bands, spin-polarised): 43 s on 16 vCPUs (AMD EPYC).", "Together these used 75 vCPU-minutes."]}}